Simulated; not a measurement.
{"formula": "KCu(SO4)2", "space_group": "C2/m", "property": "effective masses", "method": {"name": "r²SCAN without spin–orbit coupling or phonons, as the bare bands' conductivity masses, averaged over each edge's carriers at 300 K", "program": "The DFT code and BoltzTraP2 26.3.1"}, "notes": ["A carrier's mass is the harmonic mean over directions.", "The distance to the next band is the least at one k-point, among the states within 0.1 eV of the edge.", "Values are capped at 50 mₑ. A heavier mass is only rough, and the interpolation's noise can make it far too light.", "Coordinates of k are in the reciprocal axes of the conventional cell.", "The remaining notes are on the crystal's structure and ground state.", "In our tests on oxides and fluorides of Cu or Ag that is beyond divalent, the gap in r²SCAN was typically 45 to 65% narrower than HSE06's, which may itself be too wide."], "caution": "Some of these results are doubtful; see the notes after them.", "values": {"electron_mass_mₑ": 3.9, "electron_masses_by_direction_mₑ": {"along b": 1.3, "at 13° from a": "over 50", "at 13° from the normal to the ab plane": "over 50"}, "electron_density_of_states_mass_mₑ": 13, "effective_density_of_conduction_states_at_300_K_per_cm3": 1.1e+21, "conduction_bottom_at": "near k = (0, 0.48, 0)", "distance_to_the_next_conduction_band_eV": "over 5", "hole_mass_mₑ": 3.0, "hole_masses_by_direction_mₑ": {"along b": 1.0, "at 11° from a": "over 50", "at 11° from the normal to the ab plane": "over 50"}, "hole_density_of_states_mass_mₑ": 10, "effective_density_of_valence_states_at_300_K_per_cm3": 8.1e+20, "valence_top_at": "zone-boundary point k = (1, 0, 0)", "distance_to_the_next_valence_band_eV": 0.22}, "structure": {"cell": {"a": 10.653, "b": 4.93, "c": 7.125, "beta": 120.16}, "sites": [["K", "2a", 0, 0, 0], ["Cu", "2d", 0, 0.5, 0.5], ["S", "4i", 0.192, 0, 0.6566], ["O", "4i", 0.1652, 0, 0.438], ["O", "4i", 0.3421, 0, 0.8289], ["O", "8j", 0.1215, 0.2455, 0.6992]], "relaxed_in": "r²SCAN", "starting_structure": "a calculated one, made by putting other elements into a structure from the Materials Project or the Crystallography Open Database and relaxing it with the learned potential PET-OMat"}, "ground_state": {"method": "r²SCAN", "program": "dft", "energy_above_hull_meV_per_atom": 46, "magnetic_order": "none"}, "notes_on_the_results": {"notes": ["Electrons, whose edge lies at a point near k = (0, 0.48, 0): 1.33 mₑ along b, 110 at 13° from a and 810 at 13° from the normal to the ab plane, with a harmonic mean of 3.94. Their density-of-states mass, with all bands and valleys, is 12.6 mₑ. At the edge's own wavevector, the next band lies 7.32 eV higher. Among the states within 0.1 eV of the edge, that vertical distance falls to about 6.81 eV.", "Holes, whose edge lies at the zone-boundary point k = (1, 0, 0): 1.00 mₑ along b, 85 at 11° from a and 200 at 11° from the normal to the ab plane, with a harmonic mean of 2.96. Their density-of-states mass, with all bands and valleys, is 10.2 mₑ. At the edge's own wavevector, the next band lies 0.41 eV lower. Among the states within 0.1 eV of the edge, that vertical distance falls to about 0.22 eV.", "The gap of these bands, 0.69 eV, is well under HSE06's with spin–orbit coupling, 1.77, but HSE06 can overstate the gaps of such compounds, so either may be the nearer.", "The remaining notes are on the crystal's structure and ground state.", "Another structure of this formula, one from OQMD in space group P-1, lies 10 meV per atom below the crystal."], "on_the_method": {"known_error": "We have no test on bands as narrow as its electrons', whose masses depend strongly on the functional, and whose real carriers often hop as small polarons."}}, "run_times": {"this_property": ["r²SCAN single point with band energies, 4 runs (12 atoms, 160 k-points): from 6 s (bands at 296 k-points) to 34 s (bands at 320 k-points) on 16 vCPUs, summing to 55 s.", "r²SCAN single point with band energies (12 atoms, 160 k-points, bands at 1 k-point): 14 s on 4 vCPUs (Intel Xeon).", "BoltzTraP2, band interpolation and Boltzmann transport (12 atoms, 5 bands, 362 irreducible k-points): 6 s on 4 vCPUs (AMD EPYC).", "Together these used 16 vCPU-minutes."]}}